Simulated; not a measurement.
{"formula": "LiGdOSe", "space_group": "P4/nmm", "property": "relaxed structure and formation energy", "method": {"name": "r²SCAN", "program": "dft", "known_error": "On compounds other than oxides and halides in our tests, it missed measured formation enthalpies by 0.06 eV per atom and volumes by 1.6% on average. Its competing phases and elements may have used any of our builds. Put on one zero, their energies agreed within 0.13 meV per atom in nine of ten, but about one magnetic run in fifty ended in another state."}, "notes": ["A learned potential took the relaxation's first steps, and DFT finished it. No distortion of lower symmetry was looked for, except any that an order of spins or orbitals brings, so the crystal may be unstable against one.", "The hull is built from a list of measured and predicted phases of these elements, in the same method. Most of those were relaxed by a learned potential and then loosely by DFT, which in a few left the potential's cell as it was.", "Our list of phases has no other structure of this formula, so none was compared.", "The gap in r²SCAN is typically 20 to 30% too narrow, by our tests.", "r²SCAN can choose the wrong magnetic order, or give one to a crystal that really has none."], "structure": {"origin_choice": 2, "cell": {"a": 3.938, "c": 8.935}, "sites": [["Li", "2a", 0.75, 0.25, 0], ["Gd", "2c", 0.25, 0.25, 0.3728], ["O", "2b", 0.75, 0.25, 0.5], ["Se", "2c", 0.25, 0.25, 0.8223]], "relaxed_in": "r²SCAN", "before_relaxation": {"source": "a calculated one, made by putting other elements into a structure from the Materials Project or the Crystallography Open Database and relaxing it with the learned potential PET-OMat", "space_group": "P4/nmm", "origin_choice": 2, "cell": {"a": 3.957, "c": 8.999}, "sites": [["Li", "2a", 0.75, 0.25, 0], ["Gd", "2c", 0.25, 0.25, 0.3731], ["O", "2b", 0.75, 0.25, 0.5], ["Se", "2c", 0.25, 0.25, 0.8224]]}}, "values": {"formation_energy_eV_per_atom": -2.612, "energy_above_hull_meV_per_atom": 9, "cohesive_energy_eV_per_atom": 5.35, "band_gap_eV": 3.17, "gap_is_direct": true, "least_direct_gap_eV": 3.17, "density_g_per_cm3": 6.21, "volume_Å3_per_atom": 17.32, "magnetic_order": "antiferromagnetic", "kind_of_order_is_decided_in_this_method": true, "net_moment_μB_per_formula_unit": 0.0, "dimensions_of_bonding": 3, "is_polar": false, "nearest_neighbours_Å": {"Gd–O": 2.27, "Li–Se": 2.53}, "neighbours": {"Li": "4 Se at 2.53 Å [LiSe₄ tetrahedron, angles 102 to 113°]", "Gd": "4 O at 2.27 Å and 4 Se at 3.29 Å [GdO₄Se₄ square antiprism; 1 more Se at 4.02 Å]", "O": "4 Gd at 2.27 Å", "Se": "4 Li at 2.53 Å and 4 Gd at 3.29 Å"}, "shortest_distances_of_other_pairs_Å": {"Li–Li": 2.78, "Gd–Gd": 3.59, "Li–Gd": 3.87}, "lowest_mixture_of_other_formulas": [{"formula": "Gd2O2Se", "space_group": "P-3m1", "share_of_atoms": 0.625, "formation_energy_eV_per_atom": -3.336, "structure_is_from": "the Materials Project"}, {"formula": "Li2Se", "space_group": "Fm-3m", "share_of_atoms": 0.375, "formation_energy_eV_per_atom": -1.429, "structure_is_from": "the Materials Project"}], "energy_above_that_mixture_meV_per_atom": 9}, "notes_on_the_results": {"notes": ["Through its 4 Se, Li shares edges with 4 Li and 4 Gd, and corners with 4 Li (Li–Se–Li 102°) and 8 Gd. Through its 4 O and 4 Se, Gd shares faces with 4 Gd, edges with 4 Li and 4 Gd, and corners with 8 Li and 4 Gd.", "The formation energy is relative to bcc Li, ferromagnetic hcp Gd, O₂ molecules and trigonal Se.", "The relaxed crystal is itself among the listed phases, one from OQMD.", "The band gap is direct, at Γ. The valence bands are as high at a point near k = (0.17, 0, 0), to within 0.01 eV. Here k is in the reciprocal axes of the conventional cell."]}, "run_times": {"relaxation_and_ground_state": ["r²SCAN single point, 10 runs (spin-polarised): from 5 s (8 atoms, 64 k-points) to 48 s (8 atoms, 294 k-points) on 4 vCPUs, summing to 2.5 min.", "r²SCAN relaxation (8 atoms, 64 k-points, spin-polarised, 6 steps): 10 s on 16 vCPUs (AMD EPYC).", "r²SCAN single point with band energies (8 atoms, 294 k-points, bands at 64 k-points, spin-polarised): 59 s on 4 vCPUs (Intel Xeon Platinum 8488C).", "r²SCAN single point with band energies (8 atoms, 294 k-points, bands at 13 k-points, spin-polarised): 7 s on 16 vCPUs (AMD EPYC).", "Together these used 19 vCPU-minutes."]}}